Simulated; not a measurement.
{"material": "amorphous Sb₃₀Ge₇Se₅₆S₇", "family": "selector and phase-change alloys", "design": {"base": "Se", "second": "Sb", "second_percent": 30, "third": "Ge", "third_percent": 7, "fourth": "S", "fourth_percent": 7}, "nominal_atomic_percent": {"Ge": 7.0, "S": 7.0, "Sb": 30.0, "Se": 56.0}, "method": "One cell of this glass, which learned potentials quenched from the melt and DFT then relaxed. One cell's values scatter about the glass's. The melts were cooled under a load, which was chosen to bring six trial glasses near their measured densities. So fast a quench leaves more disorder than a real glass has, and the composition may really crystallise or unmix. VASP then calculated the cells in r²SCAN+rVV10 at one k-point, without spin. A learned potential proposes how the ions follow a strain or a field, and directions in which it slides are pinned. That can leave one cell's modulus a fifth too high. The moduli are Voigt's averages, an upper bound. Neighbours are counted within 0.4 Å of the sum of their covalent radii but not across four-membered rings, and their means are over the atoms. The mean bond length averages each kind of bond's median. The formation energy is from the elements' crystals and molecules, with no correction. The electrons' responses are plain r²SCAN's. The spectrum is of independent electrons on a finer mesh, with the empty bands raised by HSE06's shift. Tauc's line is fitted where α is 100,000 to 400,000 per cm. The index is at 1550 nm, from that spectrum alone. The index leaves out the defects' absorption, below the Tauc gap or under 0.25 eV in r²SCAN. A nearly gapless cell's index can be a fifth from the others'.", "check_against_measurements": {"summary": "Against measurements on chalcogenide films and glasses, this method's mean error, and its root-mean-square error in a change, were: density 3% low and 4% (32 cases, and 1 with no value); Young's modulus 14% low and 20% (32 cases); index 7% high and 11% (18 cases); dielectric constant κ 4% high and 24% (8 cases, and 2 with no value); Tauc gap 22% low and 29% (27 cases). Over amorphous materials of all sorts, they were 1% high and 2% for 50 bond lengths, and 1% high and 13% for 53 coordination numbers. Between like materials the Tauc gap did no better than predicting no change. There were too few cases to judge dielectric constant κ. No formation energy or thermal conductivity was compared.", "properties": {"density": {"bar": "met", "least_change_taken_as_resolved": "10%"}, "Young's modulus": {"bar": "missed, with an error in a change of 20%, against a bar of 13% and 44% for predicting no change", "least_change_taken_as_resolved": "22%"}, "refractive index": {"bar": "missed, with an error in a change of 11%, against a bar of 3.5% and 22% for predicting no change", "least_change_taken_as_resolved": "13%"}, "mean bond length": {"bar": "missed, with an error in a change of 2.7% among films, against a bar of 2% and 22% for predicting no change", "least_change_taken_as_resolved": "4%"}, "mean coordination number": {"bar": "missed, with an error in a change of 13% (15% among films), against a bar of 10% and 69% for predicting no change", "least_change_taken_as_resolved": "17%"}}, "failed": {"Tauc gap, between like materials": "an error in a change of 29%, against a bar of 9% and 24% for predicting no change"}}, "atoms_in_the_cell": {"Ge": 7, "S": 7, "Sb": 30, "Se": 56}, "density_g_per_cm3": 4.797, "youngs_modulus_gpa": 18.434, "mean_coordination": 2.52, "mean_bond_length_angstrom": 2.556, "formation_energy_ev_per_atom": -0.199, "static_dielectric_constant": 18.607, "refractive_index": 2.95, "tauc_gap_ev": 1.683, "bulk_modulus_gpa": 12.853, "shear_modulus_gpa": 7.309, "electronic_dielectric_constant": 8.707, "hse06_gap_between_levels_at_gamma_ev": 0.922, "failures": [], "structure_from_the_learned_potential": {"cubic_cell_side_angstrom": 14.379, "positions_angstrom": {"Ge": [[12.38, 11.626, 10.908], [4.536, 5.964, 9.243], [11.365, 11.375, 14.345], [8.941, 2.052, 4.917], [7.328, 12.443, 9.626], [7.907, 12.338, 0.63], [2.808, 7.598, 12.076]], "S": [[7.981, 5.714, 0.593], [4.021, 2.737, 2.773], [8.014, 12.338, 7.493], [4.422, 5.56, 0.483], [1.13, 4.594, 8.798], [10.314, 3.64, 5.724], [1.84, 7.689, 14.053]], "Sb": [[8.758, 9.64, 3.481], [10.13, 10.318, 8.832], [1.647, 11.07, 5.817], [1.614, 1.171, 12.431], [10.112, 6.911, 5.639], [3.173, 9.515, 8.884], [9.309, 0.193, 7.882], [1.712, 13.326, 2.59], [9.84, 4.528, 11.277], [11.848, 4.354, 8.244], [8.069, 0.987, 13.459], [1.305, 0.559, 5.591], [0.654, 11.005, 13.614], [0.474, 5.062, 11.139], [5.791, 7.302, 5.492], [13.454, 6.237, 3.028], [7.024, 6.226, 12.77], [12.633, 10.047, 4.05], [10.964, 5.63, 0.227], [6.138, 5.23, 2.178], [3.598, 7.73, 1.394], [1.287, 2.166, 9.038], [4.538, 13.024, 7.457], [4.332, 11.701, 0.515], [5.769, 1.093, 2.332], [7.533, 4.687, 8.212], [14.348, 7.533, 6.812], [12.339, 2.288, 4.881], [4.554, 3.298, 5.127], [14.295, 3.538, 0.716]], "Se": [[3.372, 1.863, 10.666], [13.519, 5.821, 13.933], [10.497, 11.527, 4.126], [6.669, 7.002, 9.159], [4.992, 12.469, 9.997], [14.103, 13.246, 0.357], [8.386, 10.693, 10.758], [3.379, 14.212, 0.791], [8.058, 0.265, 10.144], [2.147, 2.949, 6.092], [7.5, 5.323, 5.553], [10.564, 0.345, 4.62], [3.544, 13.824, 4.518], [11.649, 12.496, 8.834], [3.178, 7.194, 7.722], [11.154, 12.871, 12.536], [10.554, 2.483, 9.5], [0.749, 10.11, 8.091], [0.925, 7.855, 10.745], [11.649, 4.402, 2.444], [13.721, 12.156, 5.203], [7.288, 3.875, 11.507], [4.563, 10.441, 6.849], [12.059, 8.898, 6.407], [9.125, 14.246, 1.243], [1.211, 4.848, 2.52], [6.042, 2.294, 0.025], [12.334, 12.547, 1.828], [12.457, 5.768, 10.422], [11.818, 9.363, 10.641], [13.937, 2.181, 11.126], [4.922, 3.868, 8.294], [3.826, 5.506, 11.48], [2.032, 13.281, 7.917], [6.339, 7.805, 2.951], [2.692, 10.567, 2.158], [9.406, 7.08, 12.144], [13.27, 1.425, 7.108], [6.28, 11.791, 2.271], [10.43, 7.792, 2.927], [8.447, 8.912, 6.031], [5.447, 8.92, 14.163], [10.008, 6.299, 8.377], [2.202, 3.216, 13.889], [12.897, 9.591, 14.017], [7.393, 1.531, 6.617], [0.321, 11.995, 11.207], [10.626, 3.312, 13.455], [1.177, 8.521, 4.742], [6.744, 13.042, 13.082], [7.985, 2.702, 2.896], [9.249, 10.352, 0.354], [0.332, 1.187, 3.117], [13.335, 5.407, 5.471], [3.781, 5.712, 4.631], [4.444, 9.359, 12.063]]}}, "structure_relaxed_by_dft": {"cubic_cell_side_angstrom": 14.501, "positions_angstrom": {"Ge": [[12.299, 11.761, 11.033], [4.658, 6.138, 9.263], [11.374, 11.465, 14.47], [9.225, 2.056, 4.933], [7.229, 12.537, 9.699], [7.856, 12.384, 0.593], [2.876, 7.747, 12.158]], "S": [[8.107, 5.784, 0.582], [4.291, 2.704, 2.881], [7.91, 12.364, 7.532], [4.702, 5.525, 0.294], [1.232, 4.7, 8.802], [10.515, 3.519, 6.051], [1.928, 7.685, 14.149]], "Sb": [[8.896, 9.797, 3.449], [10.098, 10.375, 8.944], [1.679, 11.05, 5.744], [1.583, 1.215, 12.523], [10.377, 7.022, 5.615], [3.22, 9.637, 8.99], [9.2, 14.486, 7.799], [1.541, 13.248, 2.577], [9.44, 4.141, 11.851], [11.932, 4.707, 8.635], [8.053, 0.892, 13.593], [1.446, 0.603, 5.635], [0.549, 11.152, 13.645], [0.569, 5.172, 11.144], [5.953, 7.405, 5.446], [13.587, 6.221, 3.14], [6.714, 6.191, 13.115], [12.73, 10.167, 3.97], [11.146, 5.594, 0.284], [6.274, 5.246, 2.197], [3.714, 7.828, 1.331], [1.417, 2.267, 9.069], [4.506, 13.187, 7.46], [4.28, 11.782, 0.519], [6.219, 1.179, 2.592], [7.675, 4.897, 8.189], [14.43, 7.692, 6.927], [12.568, 2.404, 4.995], [4.681, 3.394, 5.234], [14.47, 3.472, 0.802]], "Se": [[3.407, 1.9, 10.843], [13.659, 5.669, 14.081], [10.621, 11.669, 4.178], [6.814, 7.154, 9.183], [4.877, 12.643, 10.03], [14.107, 13.371, 0.368], [8.321, 10.806, 10.837], [3.231, 14.179, 0.826], [8.039, 0.247, 10.099], [2.21, 3.009, 6.082], [7.621, 5.376, 5.571], [10.903, 0.463, 4.448], [3.44, 13.832, 4.506], [11.587, 12.587, 8.933], [3.291, 7.349, 7.749], [11.129, 13.014, 12.704], [10.379, 2.902, 9.852], [0.844, 10.303, 8.131], [1.034, 8.015, 10.784], [11.721, 4.45, 2.592], [13.886, 12.218, 5.284], [6.962, 3.712, 11.813], [4.575, 10.61, 6.92], [12.173, 9.05, 6.385], [9.13, 14.271, 1.214], [1.2, 4.786, 2.643], [6.108, 2.167, 0.206], [12.338, 12.63, 1.846], [12.703, 6.112, 10.598], [11.739, 9.484, 10.812], [14.123, 2.341, 11.08], [5.063, 4.026, 8.349], [3.907, 5.67, 11.508], [1.932, 13.53, 7.833], [6.489, 7.838, 2.907], [2.745, 10.461, 2.143], [9.524, 6.591, 12.003], [13.644, 1.253, 7.079], [6.254, 11.892, 2.267], [10.722, 8.117, 2.846], [8.607, 8.935, 5.969], [5.56, 8.97, 14.227], [10.166, 6.624, 8.335], [2.202, 3.228, 14.026], [12.96, 9.706, 14.112], [7.46, 1.342, 6.333], [0.127, 12.145, 11.27], [10.634, 3.139, 13.867], [1.21, 8.544, 4.839], [6.69, 13.122, 13.164], [8.298, 2.852, 2.921], [9.252, 10.419, 0.342], [0.321, 1.023, 3.277], [13.483, 5.51, 5.645], [3.94, 5.781, 4.588], [4.493, 9.516, 12.162]]}}, "run_times": ["melt and quench on a learned NEP in LAMMPS, and an anneal on PET-MAD-S 1.6, 6 runs (100 atoms): 1,065 to 1,137 s each on 4 vCPUs (AMD EPYC).", "r²SCAN+rVV10 relaxation in VASP, 6 runs (100 atoms): 424 to 2,841 s each on 16 vCPUs (AMD EPYC, Intel Xeon).", "r²SCAN response to a field in VASP, 4 runs (100 atoms): 1,812 to 4,562 s each on 16 vCPUs (AMD EPYC).", "r²SCAN+rVV10 force constants in VASP, 4 runs (100 atoms): 519 to 805 s each on 16 vCPUs (AMD EPYC, Intel Xeon).", "r²SCAN+rVV10 elastic constants in VASP, 6 runs (100 atoms): 1,020 to 2,201 s each on 16 vCPUs (AMD EPYC).", "HSE06 levels in VASP, 4 runs (100 atoms): 190 to 253 s each on 16 vCPUs (AMD EPYC).", "r²SCAN optical spectrum in VASP, 4 runs (100 atoms): 401 to 737 s each on 16 vCPUs (AMD EPYC, Intel Xeon)."]}